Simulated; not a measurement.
{"formula": "CeCo(PO4)2", "space_group": "C2/m", "property": "magnetic ground state among collinear orders", "method": {"name": "r²SCAN+U (U = 1 eV on Ce and 2.3 eV on Co)", "program": "dft", "known_error": "On oxides and halides with a U in our tests, it told rightly whether a magnet has a net moment or is an antiferromagnet in 158 of 184, missed measured ordered moments by 0.3 μB on average, and gave an order to 10 of 11 that really have none."}, "notes": ["The moments are spins alone, and a site's is that within a sphere whose radius is about 0.4 of its atom's shortest bond.", "In our tests on oxides, the gap in r²SCAN with a U missed measured ones by 0.5 eV on average, and was about as often too wide as too narrow.", "With a U, an order of the d orbitals can distort a crystal far more than it really does."], "caution": "Some of these results are doubtful; see the notes after them.", "values": {"magnetic_order": "antiferromagnetic", "kind_of_order_is_decided_in_this_method": false, "net_moment_μB_per_formula_unit": 0.0, "site_moments_μB": {"Co": [2.66, -2.66]}, "list_of_orders": [{"order": "the ground state's order (spins opposed in half of the Co–Co pairs at 5.10 Å, all at 5.12 Å and none at 6.60 Å)", "energy_meV_per_magnetic_atom": -0.6}, {"order": "spins opposed in all of the Co–Co pairs at 5.10 Å, none at 5.12 Å and none at 6.60 Å", "energy_meV_per_magnetic_atom": -0.5}, {"order": "parallel spins", "energy_meV_per_magnetic_atom": 0}, {"order": "spins opposed in half of the Co–Co pairs at 5.10 Å, all at 5.12 Å and all at 6.60 Å", "energy_meV_per_magnetic_atom": 0.3}]}, "structure": {"cell": {"a": 8.819, "b": 5.12, "c": 6.601, "beta": 90.73}, "sites": [["Ce", "2a", 0, 0, 0], ["Co", "2c", 0, 0, 0.5], ["P", "4i", 0.3344, 0, 0.2121], ["O", "4i", 0.17, 0, 0.2841], ["O", "4i", 0.332, 0, 0.9805], ["O", "8j", 0.0819, 0.2535, 0.7162]], "relaxed_in": "r²SCAN+U (U = 1 eV on Ce and 2.3 eV on Co)", "starting_structure": "a calculated one from the Alexandria database"}, "ground_state": {"method": "r²SCAN+U", "program": "dft", "energy_above_hull_meV_per_atom": 52}, "notes_on_the_results": {"notes": ["By their coarse meshes of k-points, the list's energies can be several meV off.", "The crystal's relaxation began in space group P-3m1 with 12 atoms in the primitive cell, and didn't keep that symmetry.", "The magnetic order is undecided, since the lowest states are too close to rank with confidence. One of them has a net moment of 3.0 μB per formula unit, and the values are for another. Spins are opposed in half of the Co–Co pairs at 5.10 Å and in all at 5.12 Å. The spins form alternating (110) layers, 4.4 Å apart.", "This is the lowest state found from seven collinear starts. The list's distances and energies, per Co, are from rougher runs with fewer k-points, on the structure relaxed from parallel spins. With the full k-points, and relaxed only where that promised a gain, this state lies 0.5 meV per Co below parallel spins. Relaxing this order promised next to no gain, so its structure is the one to which the parallel start relaxed. The gap depends on the order: in r²SCAN+U and on the same k-points, another state, with a net moment of 3.0 μB per formula unit, has a gap that is 0.07 eV narrower. The list leaves out further states, from +0.4 up.", "The electrons with a U may settle in several states, and this is the lowest that a search found in this cell. The orbitals with a U have less symmetry than the starting structure, and the atoms were free to follow. A run that starts from free atoms' orbitals, with high parallel spins, ends instead in a metal. That lies 55 meV per atom above the lowest state that a search of the orbitals finds, with both on a starting guess that a learned potential had relaxed and DFT hadn't."]}}